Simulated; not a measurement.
{"formula": "LaSc3(BO3)4", "space_group": "R32", "property": "orbital make-up of the electronic states", "method": {"name": "r²SCAN, with Löwdin's projections of the states", "program": "our DFT code", "known_error": "In our tests on 61 crystals, our DFT code and VASP agreed within 0.05 eV on a centre and 1 point on a share nine times in ten, but another choice of orbitals often changes a share by 10 to 60% of itself, and typically moves a centre by 0.1 eV, or by 0.3 for an early metal's d and 0.7 for a metal's p."}, "notes": ["Our DFT code projects the states on free atoms' orbitals, made orthogonal by Löwdin's method, and our own script averages over energy, so counts and shares are approximate.", "A shell's centre is the mean energy of the middle 80% of its filled states, over all its element's atoms, and its marks are the means around their 10% and 90% points. Its count includes its share of the bonds, so a formally empty shell has one too.", "What a shell has below the lowest energy that is counted, as in the 2s bands of N, O and F, is left out, so its count can be short.", "Energies are from the valence-band top, and states are counted down to −12 eV. A shell may have gaps between its marks, so its centre is a mean and needn't be a level. Weight in a distant band can pull a mark far out, and the centre too.", "The shares of the highest filled and the lowest empty state are means over any states that are degenerate with them. Those within 0.3 eV can differ, since a flatter band nearby can outweigh that state.", "The rest of the states lies in shells that aren't named, such as most elements' outer s, or in no orbital, as between the atoms. Most metals' empty p shells aren't projected on, so their neighbours' counts and shares take in part of that weight.", "The d shells of La and Sc are wide enough to take in part of the neighbours' states, so their weight in the filled states can be too high.", "The f shell of La is empty in the free atom, so its count is mixed in from other states, and its weight in the filled states depends much on the projection.", "r²SCAN puts the empty f levels of La too low, so their share of the lowest empty states can be too high.", "The remaining notes are on the crystal's structure and ground state.", "The gap in r²SCAN is typically 20 to 30% too narrow, by our tests."], "structure": {"cell": {"a": 9.836, "c": 7.97}, "sites": [["La", "3a", 0, 0, 0], ["Sc", "9d", 0.4513, 0, 0], ["B", "3b", 0, 0, 0.5], ["B", "9e", 0.5508, 0, 0.5], ["O", "9e", 0.1403, 0, 0.5], ["O", "9e", 0.4106, 0, 0.5], ["O", "18f", 0.0207, 0.8075, 0.1824]], "relaxed_in": "r²SCAN", "starting_structure": "a calculated one from the Materials Project"}, "values": {"filled_shells": {"La 5d": {"electrons_per_atom": 1.0, "centre_eV": -3.12, "lower_mark_eV": -5.5, "upper_mark_eV": -1.3}, "La 4f": {"electrons_per_atom": 0.2, "centre_eV": -2.2, "lower_mark_eV": -5.0, "upper_mark_eV": -0.7}, "Sc 3d": {"electrons_per_atom": 1.1, "centre_eV": -3.27, "lower_mark_eV": -5.8, "upper_mark_eV": -1.2}, "B 2p": {"electrons_per_atom": 1.0, "centre_eV": -4.51, "lower_mark_eV": -5.3, "upper_mark_eV": -3.2}, "O 2p": {"electrons_per_atom": 4.9, "centre_eV": -2.82, "lower_mark_eV": -5.7, "upper_mark_eV": -0.8}}, "shares_within_0.3_eV_of_the_valence_band_top_percent": {"O 2p": 95, "Sc 3d": 2, "B 2p": 1, "the rest": 1}, "shares_within_0.3_eV_of_the_conduction_band_bottom_percent": {"La 4f": 76, "Sc 3d": 19, "La 5d": 2, "O 2p": 2, "B 2p": 1, "the rest": 1}, "shares_of_the_highest_filled_state_percent": {"O 2p": 98, "the rest": 2}, "shares_of_the_lowest_empty_state_percent": {"La 4f": 71, "Sc 3d": 24, "O 2p": 1, "the rest": 3}}, "ground_state": {"method": "r²SCAN", "program": "our DFT code", "energy_above_hull_meV_per_atom": 0, "magnetic_order": "none"}, "run_times": {"this_property": ["Our DFT code, r²SCAN single point with density of states (20 atoms, 5×5×5 k-mesh, 10×10×10 k-mesh for the density of states): 48 s on 16 vCPUs (Intel Xeon)."]}}